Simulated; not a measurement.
{"material": "amorphous Zn₇₉In₂₁ oxide", "nominal_atomic_percent": {"In": 9.98, "O": 52.49, "Zn": 37.53}, "how_its_cells_were_made": "The learned potential PET-MAD-S 1.6 cooled 6 melts of about 100 atoms (starting temperature 2800 to 3200 K) at 61 to 180 K/ps, with its pressure corrected to DFT's, to 45% of their starting temperature, and then to 300 K in a few ps. VASP, in r²SCAN+rVV10 without spin, then relaxed each glass's atoms and volume at 0 K. Springs kept the hot anions from pairing. So fast a quench leaves more disorder than a real glass has, and the composition may really crystallise or unmix.", "cell": "Number 5 of 6. One cell's values scatter about the glass's.", "atoms_in_the_cell": {"In": 10, "O": 52, "Zn": 37}, "structure": {"method": "A learned potential's quench, last relaxed in r²SCAN+rVV10 by our DFT code.", "cubic_cell_side_angstrom": 10.728, "positions_angstrom": {"In": [[8.54, 0.42, 7.98], [10.05, 5.67, 9.62], [3.42, 4.51, 7.61], [10.19, 2.87, 5.87], [7.5, 5.07, 2.21], [2.83, 7.79, 4.71], [7.95, 2.75, 10.21], [1.39, 7.46, 1.82], [5.43, 3.2, 4.84], [6.22, 8.07, 4.32]], "O": [[7.85, 9.22, 4.99], [7.15, 7.18, 2.58], [9.65, 9.41, 7.46], [9.53, 4.26, 2.8], [1.89, 3.66, 1.41], [1.89, 6.13, 3.47], [4.53, 7.05, 3.55], [5.3, 4.87, 1.58], [10.25, 1.58, 7.47], [5.36, 9.71, 3.02], [6.62, 7.0, 6.23], [1.1, 1.89, 4.53], [5.73, 1.72, 3.34], [3.73, 8.01, 8.24], [3.67, 5.09, 9.51], [2.27, 2.9, 7.25], [8.79, 8.95, 0.09], [1.56, 1.17, 10.01], [10.22, 7.51, 2.7], [6.81, 4.46, 9.48], [4.51, 1.4, 5.75], [7.42, 3.03, 1.46], [3.28, 6.92, 0.97], [5.36, 3.72, 6.93], [8.86, 4.42, 6.83], [8.5, 5.9, 0.51], [9.17, 1.02, 9.97], [4.31, 0.57, 8.51], [3.46, 5.99, 6.17], [6.63, 0.16, 0.36], [10.53, 10.06, 4.62], [1.01, 8.45, 9.63], [8.53, 1.99, 4.97], [0.48, 4.59, 5.34], [1.32, 7.92, 6.14], [3.58, 3.82, 3.99], [6.91, 4.5, 4.18], [2.16, 10.7, 6.9], [3.62, 9.79, 0.17], [2.16, 9.04, 3.06], [4.47, 8.98, 5.61], [7.19, 2.03, 8.27], [8.58, 0.55, 2.57], [9.96, 3.63, 10.19], [0.85, 5.79, 8.19], [4.5, 2.38, 0.19], [8.72, 6.97, 8.61], [7.01, 9.68, 8.14], [0.64, 5.92, 0.53], [5.91, 7.61, 10.52], [9.38, 6.65, 5.21], [2.52, 0.92, 2.32]], "Zn": [[4.93, 0.51, 10.32], [8.74, 7.62, 1.47], [5.12, 4.26, 10.39], [6.91, 9.24, 10.01], [7.23, 6.38, 9.8], [3.87, 9.79, 7.32], [5.45, 2.8, 1.82], [8.74, 0.15, 4.54], [1.17, 0.06, 3.53], [10.72, 2.09, 9.27], [4.91, 0.05, 4.54], [5.34, 7.14, 1.65], [10.7, 4.16, 1.29], [2.41, 5.23, 0.17], [3.61, 9.96, 2.1], [7.21, 3.94, 7.61], [8.83, 10.72, 0.79], [7.93, 8.34, 6.98], [6.64, 0.27, 2.3], [8.49, 2.52, 3.11], [9.66, 8.36, 4.4], [2.49, 1.32, 8.33], [3.98, 7.92, 10.13], [1.85, 10.01, 10.14], [10.46, 5.95, 6.64], [7.81, 5.53, 5.53], [1.81, 7.49, 8.0], [0.55, 9.74, 6.45], [2.64, 2.01, 0.65], [4.87, 7.21, 6.9], [2.17, 2.73, 3.15], [2.29, 4.87, 5.02], [2.51, 1.58, 5.77], [3.76, 5.41, 2.78], [5.43, 1.74, 7.52], [9.85, 8.56, 9.21], [10.49, 5.7, 3.79]]}}, "density": {"method": "The volume that VASP's r²SCAN+rVV10 gave after the learned potential's quench.", "known_error": "It was 4% from the measured density (root mean square) in 45 oxide glasses and dense films.", "g_per_cm3": 5.92}, "thermal_conductivity": {"method": "Calculated by the harmonic theory of Allen and Feldman, in r²SCAN+rVV10 without spin, by our plane-wave PAW DFT code. That relaxed the cell's atoms again at its volume, to 0.003 eV/Å, and found its force constants by perturbation theory, at 500 eV and Γ. They were interpolated to 4×4×4 wavevectors, with the long-ranged forces of the Born charges. A mode's diffusivity sums its couplings to the others by the heat flux, and we gave that sum's delta function a Gaussian's standard deviation of 0.94 meV, which is four spacings of the lower half of the modes. The modes have Bose–Einstein statistics, and the structure is frozen at every temperature. Anharmonicity, the long free paths of sound waves, any electrons' heat and a film's interfaces are left out.", "known_error": "It usually reads low, and it failed its check on films. For about 55 bulk oxide glasses at room temperature, it gave a median 0.8 of the measured value, and 0.65 to 1.1 for eight in ten. About a quarter of those were measured as diffusivities, which we multiplied by our own heat capacities. For 19 oxide and nitride films the median was 0.8 too, but that range was 0.5 to 1.6, and it predicted the changes between one laboratory's films no better than assuming none. In–Zn and In–Ga–Zn oxides read 0.45 to 0.75, and no oxide of Hf or Zr could be checked. Other temperatures are nearly unchecked, and the cold values can be much lower still, as Si₃N₄'s was at 100 K.", "cautions": ["Some of these results are doubtful; see the notes after them."], "at_300_k_w_per_m_k": 0.764, "along_x_y_and_z_at_300_k_w_per_m_k": [0.727, 0.788, 0.776], "by_temperature_w_per_m_k": {"100 K": 0.46, "150 K": 0.585, "200 K": 0.669, "250 K": 0.725, "300 K": 0.764, "400 K": 0.809, "500 K": 0.833, "600 K": 0.847}, "notes_on_the_results": {"cautions": ["In this cell, some interpolated modes away from Γ are imaginary, and are left out."]}}, "dielectric_response": {"method": "Perturbation theory in r²SCAN+rVV10 by our DFT code, on a shifted 2×2×2 mesh, with the ions' part from the harmonic modes at Γ. One soft mode can dominate that part in a cell.", "known_error": "These weren't themselves checked against measurements. In 356 oxide cells both constants were a median 2% above those of a method in VASP, whose static constant erred by about 25% against measured oxides. That one was 1.6 to 1.8 times too high for five of nine films with much La or Zr, and only 0.4 to 0.6 of the four highest measured constants, those of Nb₂O₅, SrTa₂O₆, LaLuO₃ and a bismuth borate.", "electronic_dielectric_constant": 4.47, "static_dielectric_constant": 15.1, "mean_born_charges_e": {"In": 3.17, "O": -2.09, "Zn": 2.08}}, "notes_on_the_results": {"remarks": ["1 of the 6 melts showed Bragg peaks at first, and ended amorphous only when cooled again, faster."]}, "run_times": ["r²SCAN+rVV10 relaxation, perturbation theory with a field and Allen–Feldman sums in our DFT code (99 atoms): 671 s on 16 vCPUs (AMD EPYC)."]}